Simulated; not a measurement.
{"formula": "HfB12", "space_group": "Fm-3m", "property": "shifts of the vibrations at Γ with pressure", "method": {"name": "harmonic modes at Γ, from force constants by perturbation theory in r²SCAN, in cells with 2% less and more volume, with the shape and atoms relaxed", "program": "The DFT code, with our own scripts for the modes and their slopes", "known_error": "In our only test on a metal, Sb, the slope was nearly twice the measured one, while in 14 insulators without moments, half of 62 measured slopes, all under 10 cm⁻¹ per GPa, were met within 0.4."}, "notes": ["A Grüneisen parameter is −d ln ν/d ln V, and a slope is that times the frequency over the bulk modulus, both at zero pressure and 0 K.", "In our tests, two codes' Grüneisen parameters differed by up to 0.15 for lines above 170 cm⁻¹, and mostly by up to 0.4 for those from 90 to 150, and none under 90 was compared. For a line near 90 cm⁻¹ that pressure softens fast, they were −5.9 and −4.4.", "In our tests on 20 non-magnetic metals in r²SCAN, 1.5 times the k-points along each axis changed the highest line's Grüneisen parameter by 3% or less in 18, and by 10 and 14% in the other two.", "The k-points can move a metal's low modes far: in our tests a denser mesh raised one by half in one metal, and made a large imaginary one real in another.", "The values leave out spin–orbit coupling."], "caution": "Some of these results are doubtful; see the notes after them.", "structure": {"cell": {"a": 7.373}, "sites": [["Hf", "4a", 0, 0, 0], ["B", "48i", 0.5, 0.1698, 0.1698]], "relaxed_in": "r²SCAN", "starting_structure": "a calculated one from the Materials Project"}, "values": {"highest_mode_slope_cm-1_per_GPa": 5.5, "highest_mode_gruneisen_parameter": 1.2, "least_gruneisen_parameter_of_modes_from_50_cm-1": -0.65, "modes": [{"frequency_cm-1": 162, "symmetry": "T1u", "allowed_in": "infrared", "gruneisen_parameter": 2.6, "slope_cm-1_per_GPa": 1.8, "kinetic_energy_and_motion": "B 58%, Hf 42%"}, {"frequency_cm-1": 182, "symmetry": "T2u", "allowed_in": "neither Raman nor infrared", "gruneisen_parameter": -0.65, "slope_cm-1_per_GPa": -0.5, "kinetic_energy_and_motion": "B 100%"}, {"frequency_cm-1": 487, "symmetry": "T1g", "allowed_in": "neither Raman nor infrared", "gruneisen_parameter": 0.44, "slope_cm-1_per_GPa": 0.9, "kinetic_energy_and_motion": "B 100%"}, {"frequency_cm-1": 510, "symmetry": "Eu", "allowed_in": "neither Raman nor infrared", "gruneisen_parameter": 1.29, "slope_cm-1_per_GPa": 2.7, "kinetic_energy_and_motion": "B 100%"}, {"frequency_cm-1": 537, "symmetry": "A2g", "allowed_in": "neither Raman nor infrared", "gruneisen_parameter": -0.07, "slope_cm-1_per_GPa": -0.2, "kinetic_energy_and_motion": "B 100%"}, {"frequency_cm-1": 652, "symmetry": "Eg", "allowed_in": "Raman", "gruneisen_parameter": 1.05, "slope_cm-1_per_GPa": 2.8, "kinetic_energy_and_motion": "B 100%"}, {"frequency_cm-1": 685, "symmetry": "T2u", "allowed_in": "neither Raman nor infrared", "gruneisen_parameter": 0.88, "slope_cm-1_per_GPa": 2.5, "kinetic_energy_and_motion": "B 100%"}, {"frequency_cm-1": 708, "symmetry": "T1g", "allowed_in": "neither Raman nor infrared", "gruneisen_parameter": 1.19, "slope_cm-1_per_GPa": 3.5, "kinetic_energy_and_motion": "B 100%"}, {"frequency_cm-1": 742, "symmetry": "T1u", "allowed_in": "infrared", "gruneisen_parameter": 1.31, "slope_cm-1_per_GPa": 4.0, "kinetic_energy_and_motion": "B 100%; stretches B–B"}, {"frequency_cm-1": 819, "symmetry": "T2g", "allowed_in": "Raman", "gruneisen_parameter": 1.19, "slope_cm-1_per_GPa": 4.0, "kinetic_energy_and_motion": "B 100%; stretches B–B"}, {"frequency_cm-1": 872, "symmetry": "T1u", "allowed_in": "infrared", "gruneisen_parameter": 1.31, "slope_cm-1_per_GPa": 4.7, "kinetic_energy_and_motion": "B 100%; stretches B–B"}, {"frequency_cm-1": 1001, "symmetry": "A2u", "allowed_in": "neither Raman nor infrared", "gruneisen_parameter": 1.29, "slope_cm-1_per_GPa": 5.3, "kinetic_energy_and_motion": "B 100%; stretches B–B"}, {"frequency_cm-1": 1039, "symmetry": "Eg", "allowed_in": "Raman", "gruneisen_parameter": 1.21, "slope_cm-1_per_GPa": 5.2, "kinetic_energy_and_motion": "B 100%; stretches B–B"}, {"frequency_cm-1": 1108, "symmetry": "A1g", "allowed_in": "Raman", "gruneisen_parameter": 1.4, "slope_cm-1_per_GPa": 6.4, "kinetic_energy_and_motion": "B 100%; stretches B–B"}, {"frequency_cm-1": 1111, "symmetry": "T2g", "allowed_in": "Raman", "gruneisen_parameter": 1.2, "slope_cm-1_per_GPa": 5.5, "kinetic_energy_and_motion": "B 100%; stretches B–B"}], "bulk_modulus_GPa": 242}, "ground_state": {"method": "r²SCAN", "program": "dft", "energy_above_hull_meV_per_atom": 52, "magnetic_order": "none"}, "notes_on_the_results": {"notes": ["If it's really a metal, free electrons largely hide the infrared lines.", "A separate calculation of its harmonic spectrum, by frozen waves, found no imaginary mode at its own wavevectors."]}, "run_times": {"this_property": ["r²SCAN relaxation in a fixed cell, 3 runs (13 atoms, 1,024 k-points): from 6 s (1 step) to 8 s (3 steps) on 16 vCPUs (AMD EPYC), summing to 21 s.", "r²SCAN DFPT Γ-point phonons with their ground state, 3 runs (13 atoms, 1,024 k-points): 2.8 to 3.0 min each on 16 vCPUs (AMD EPYC), summing to 8.7 min.", "Together these used 2.4 vCPU-hours."]}}